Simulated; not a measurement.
{"material": "Au(111) on RhSi(110) (FeSi structure)", "family": "metal films on silicides and a germanide", "design": {"metal": "Au(111)", "substrate": "RhSi(110)"}, "interface": "Au(111) on RhSi(110) (FeSi structure)", "metal_structure": "fcc", "model": "A clean film on a clean face, at 0 K. It is strained to a common cell with at least six of its atoms to a layer, and never to a smaller one or a multiple of that, even where the two lattices match, so it usually meets the face at many different sites. The work of adhesion is the work to part them, or twice the metal's surface energy if that is less. The contact angle follows from it by the Young–Dupré equation.", "method": "r²SCAN+rVV10 with PAW at 450 eV, in the DFT code. The learned potential PET-MAD searched for the face's reconstruction and the film's placing, and DFT relaxed the lowest that it found, with the ceramic's lower half held and the film's outer layers rigid. There is no dipole correction. Each material's crystal and surface energy, and an insulator's band edges, were calculated once beforehand, and aren't among this design's timed runs.", "check_against_measurements": {"summary": "No measurement of wetting was found for these crystals, so the values are unchecked. On insulating oxides and halides, the same method's changes were 0.73 J/m² off, against 0.84 for predicting none.", "properties": {}}, "known_limit": "The work to part is the strained film's, while the metal's surface energy is the unstrained one. The contact angle, the cap on the work of adhesion and any interface energy therefore mix the two, and may be biased where the strain changes the film's area by over 5%, as it does in this cell. The size of that bias wasn't calculated.", "work_of_adhesion_J_per_m2": 2.25, "work_to_part_J_per_m2": 2.25, "work_to_part_before_sides_relax_J_per_m2": 2.54, "work_to_part_by_PET_MAD_J_per_m2": 1.56, "given_back_as_sides_relax_J_per_m2": {"film": 0.22, "ceramic": 0.07}, "contact_angle_degrees": 33, "metal_surface_energy_J_per_m2": 1.22, "ceramic_surface_energy_mean_of_both_faces_J_per_m2": 1.93, "first_layer_above_highest_ceramic_atom_angstrom": 1.75, "first_layer_to_nearest_ceramic_atom": {"Au–Si": {"least_angstrom": 2.39, "mean_angstrom": 2.59, "film_atoms": 14, "film_atoms_near_the_least": 11, "near_means_within_angstrom": 0.35}, "Au–Rh": {"least_angstrom": 2.74, "mean_angstrom": 2.98, "film_atoms": 14, "film_atoms_near_the_least": 11, "near_means_within_angstrom": 0.35}}, "in_the_top_angstrom_of_a_cell_of_the_bare_face": "2 Si and 1 Rh", "area_angstrom2": 92.6, "film_principal_strains": [-0.0232, -0.0696], "angle_as_laid_between_film_shortest_in_plane_bond_and_face_shortest_repeat_degrees": 31.2, "k_mesh": [5, 2, 1], "crystals": ["RhSi is indexed in P213, with a = 4.672 Å, as DFT relaxed it. It started from the Materials Project's entry mp-1483, which PET-MAD relaxed first."], "structure_relaxed_by_PET_MAD": {"cell_angstrom": [[0.0, 4.672, 0.0], [-19.824, 0.0, 0.0], [0.0, 0.0, 29.726]], "elements": ["Si", "Si", "Si", "Si", "Si", "Si", "Rh", "Rh", "Rh", "Rh", "Rh", "Rh", "Rh", "Rh", "Rh", "Si", "Si", "Si", "Rh", "Rh", "Rh", "Si", "Si", "Si", "Si", "Si", "Si", "Si", "Si", "Si", "Rh", "Rh", "Rh", "Rh", "Rh", "Rh", "Rh", "Rh", "Rh", "Si", "Si", "Si", "Rh", "Rh", "Rh", "Si", "Si", "Si", "Si", "Si", "Si", "Si", "Si", "Si", "Rh", "Rh", "Rh", "Rh", "Rh", "Rh", "Rh", "Rh", "Rh", "Si", "Si", "Si", "Rh", "Rh", "Rh", "Si", "Si", "Si", "Au", "Au", "Au", "Au", "Au", "Au", "Au", "Au", "Au", "Au", "Au", "Au", "Au", "Au", "Au", "Au", "Au", "Au", "Au", "Au", "Au", "Au", "Au", "Au", "Au", "Au", "Au", "Au", "Au", "Au", "Au", "Au", "Au", "Au", "Au", "Au", "Au", "Au", "Au", "Au", "Au", "Au", "Au", "Au", "Au", "Au", "Au", "Au", "Au", "Au", "Au", "Au", "Au", "Au", "Au", "Au"], "positions_angstrom": [[-1.767, 3.009, 5.5], [-8.374, 3.009, 5.5], [-14.982, 3.009, 5.5], [-4.385, 3.988, 6.058], [-10.993, 3.988, 6.058], [-17.601, 3.988, 6.058], [-2.353, 0.662, 6.05], [-8.96, 0.662, 6.05], [-15.568, 0.662, 6.05], [-4.891, 1.703, 6.742], [-11.499, 1.703, 6.742], [-18.107, 1.703, 6.742], [-0.014, 3.955, 6.918], [-6.622, 3.955, 6.918], [-13.23, 3.955, 6.918], [-0.556, 1.567, 7.457], [-7.163, 1.567, 7.457], [-13.771, 1.567, 7.457], [-2.608, 3.029, 7.741], [-9.216, 3.029, 7.741], [-15.824, 3.029, 7.741], [-3.304, 0.719, 8.247], [-9.912, 0.719, 8.247], [-16.52, 0.719, 8.247], [-4.988, 3.056, 8.676], [-11.595, 3.056, 8.676], [-18.203, 3.056, 8.676], [-1.038, 3.922, 9.295], [-7.646, 3.922, 9.295], [-14.253, 3.922, 9.295], [-5.649, 0.64, 9.315], [-12.257, 0.64, 9.315], [-18.864, 0.64, 9.315], [-1.652, 1.622, 9.936], [-8.26, 1.622, 9.936], [-14.868, 1.622, 9.936], [-3.318, 3.955, 10.331], [-9.928, 3.954, 10.331], [-16.531, 3.954, 10.337], [-3.918, 1.577, 10.943], [-10.525, 1.58, 10.943], [-17.124, 1.574, 10.966], [-5.941, 2.989, 10.927], [-12.548, 2.991, 10.943], [-19.141, 2.968, 10.934], [-19.795, 0.708, 11.544], [-6.585, 0.711, 11.551], [-13.192, 0.709, 11.563], [-1.688, 3.079, 11.995], [-8.273, 3.071, 11.99], [-14.868, 3.073, 12.016], [-4.383, 3.891, 12.685], [-10.984, 3.896, 12.725], [-17.59, 3.876, 12.707], [-2.327, 0.721, 12.584], [-8.925, 0.706, 12.568], [-15.543, 0.706, 12.589], [-4.95, 1.604, 13.265], [-11.548, 1.615, 13.283], [-18.169, 1.611, 13.335], [-0.045, 4.01, 13.504], [-6.634, 3.988, 13.521], [-13.236, 4.014, 13.564], [-0.613, 1.665, 14.11], [-7.195, 1.602, 14.176], [-13.768, 1.64, 14.189], [-2.679, 3.041, 14.249], [-9.206, 3.006, 14.256], [-15.844, 3.0, 14.272], [-3.316, 0.71, 14.771], [-9.851, 0.692, 14.743], [-16.461, 0.68, 14.777], [-19.851, 6.619, 16.471], [-18.424, 4.295, 15.906], [-22.694, 6.6, 16.935], [-21.232, 4.266, 16.551], [-25.496, 6.596, 16.096], [-24.157, 4.229, 16.695], [-28.294, 6.599, 16.874], [-26.948, 4.254, 16.326], [-31.212, 6.675, 16.187], [-29.811, 4.26, 16.894], [-34.006, 6.685, 16.608], [-32.628, 4.332, 16.406], [-36.931, 6.686, 16.84], [-35.456, 4.33, 16.894], [-19.927, 3.409, 19.089], [-18.53, 5.745, 19.159], [-22.764, 3.399, 19.363], [-21.325, 5.726, 19.292], [-25.607, 3.383, 19.003], [-24.202, 5.728, 19.296], [-28.415, 3.402, 19.339], [-26.994, 5.721, 19.236], [-31.276, 3.402, 19.186], [-29.86, 5.747, 19.331], [-34.075, 3.412, 19.272], [-32.669, 5.748, 19.07], [-36.948, 3.422, 19.333], [-35.499, 5.756, 19.355], [-19.952, 4.929, 21.859], [-18.536, 2.592, 21.859], [-22.784, 4.929, 21.859], [-21.368, 2.592, 21.859], [-25.616, 4.929, 21.859], [-24.2, 2.592, 21.859], [-28.448, 4.929, 21.859], [-27.032, 2.592, 21.859], [-31.28, 4.929, 21.859], [-29.864, 2.592, 21.859], [-34.112, 4.929, 21.859], [-32.696, 2.592, 21.859], [-36.944, 4.929, 21.859], [-35.528, 2.592, 21.859], [-19.952, 6.486, 24.226], [-18.536, 4.15, 24.226], [-22.784, 6.486, 24.226], [-21.368, 4.15, 24.226], [-25.616, 6.486, 24.226], [-24.2, 4.15, 24.226], [-28.448, 6.486, 24.226], [-27.032, 4.15, 24.226], [-31.28, 6.486, 24.226], [-29.864, 4.15, 24.226], [-34.112, 6.486, 24.226], [-32.696, 4.15, 24.226], [-36.944, 6.486, 24.226], [-35.528, 4.15, 24.226]]}, "structure_relaxed_by_DFT": {"cell_angstrom": [[0.0, 4.672, 0.0], [-19.824, 0.0, 0.0], [0.0, 0.0, 29.726]], "elements": ["Si", "Si", "Si", "Si", "Si", "Si", "Rh", "Rh", "Rh", "Rh", "Rh", "Rh", "Rh", "Rh", "Rh", "Si", "Si", "Si", "Rh", "Rh", "Rh", "Si", "Si", "Si", "Si", "Si", "Si", "Si", "Si", "Si", "Rh", "Rh", "Rh", "Rh", "Rh", "Rh", "Rh", "Rh", "Rh", "Si", "Si", "Si", "Rh", "Rh", "Rh", "Si", "Si", "Si", "Si", "Si", "Si", "Si", "Si", "Si", "Rh", "Rh", "Rh", "Rh", "Rh", "Rh", "Rh", "Rh", "Rh", "Si", "Si", "Si", "Rh", "Rh", "Rh", "Si", "Si", "Si", "Au", "Au", "Au", "Au", "Au", "Au", "Au", "Au", "Au", "Au", "Au", "Au", "Au", "Au", "Au", "Au", "Au", "Au", "Au", "Au", "Au", "Au", "Au", "Au", "Au", "Au", "Au", "Au", "Au", "Au", "Au", "Au", "Au", "Au", "Au", "Au", "Au", "Au", "Au", "Au", "Au", "Au", "Au", "Au", "Au", "Au", "Au", "Au", "Au", "Au", "Au", "Au", "Au", "Au", "Au", "Au"], "positions_angstrom": [[-1.767, 3.009, 5.5], [-8.374, 3.009, 5.5], [-14.982, 3.009, 5.5], [-4.385, 3.988, 6.058], [-10.993, 3.988, 6.058], [-17.601, 3.988, 6.058], [-2.353, 0.662, 6.05], [-8.96, 0.662, 6.05], [-15.568, 0.662, 6.05], [-4.891, 1.703, 6.742], [-11.499, 1.703, 6.742], [-18.107, 1.703, 6.742], [-0.014, 3.955, 6.918], [-6.622, 3.955, 6.918], [-13.23, 3.955, 6.918], [-0.556, 1.567, 7.457], [-7.163, 1.567, 7.457], [-13.771, 1.567, 7.457], [-2.608, 3.029, 7.741], [-9.216, 3.029, 7.741], [-15.824, 3.029, 7.741], [-3.304, 0.719, 8.247], [-9.912, 0.719, 8.247], [-16.52, 0.719, 8.247], [-4.988, 3.056, 8.676], [-11.595, 3.056, 8.676], [-18.203, 3.056, 8.676], [-1.038, 3.922, 9.295], [-7.646, 3.922, 9.295], [-14.253, 3.922, 9.295], [-5.649, 0.64, 9.315], [-12.257, 0.64, 9.315], [-18.864, 0.64, 9.315], [-1.652, 1.622, 9.936], [-8.26, 1.622, 9.936], [-14.868, 1.622, 9.936], [-3.313, 3.945, 10.327], [-9.923, 3.944, 10.34], [-16.53, 3.951, 10.349], [-3.904, 1.563, 10.928], [-10.517, 1.57, 10.94], [-17.123, 1.575, 10.957], [-5.937, 2.978, 10.912], [-12.546, 2.987, 10.932], [-19.156, 2.994, 10.928], [-19.78, 0.705, 11.554], [-6.574, 0.702, 11.542], [-13.174, 0.705, 11.561], [-1.639, 3.07, 11.986], [-8.248, 3.046, 11.984], [-14.844, 3.076, 12.008], [-4.362, 3.885, 12.642], [-10.952, 3.886, 12.701], [-17.551, 3.894, 12.692], [-2.272, 0.701, 12.556], [-8.888, 0.695, 12.551], [-15.482, 0.721, 12.57], [-4.926, 1.572, 13.197], [-11.515, 1.607, 13.264], [-18.117, 1.603, 13.237], [0.018, 4.003, 13.537], [-6.603, 3.971, 13.486], [-13.189, 4.015, 13.547], [-0.562, 1.659, 14.08], [-7.142, 1.562, 14.234], [-13.728, 1.644, 14.17], [-2.675, 3.021, 14.19], [-9.16, 2.984, 14.233], [-15.814, 3.028, 14.251], [-3.274, 0.715, 14.746], [-9.846, 0.657, 14.693], [-16.407, 0.732, 14.747], [-19.633, 6.622, 16.389], [-18.227, 4.285, 15.912], [-22.419, 6.651, 16.953], [-21.037, 4.3, 16.224], [-25.142, 6.758, 15.922], [-23.878, 4.337, 16.822], [-27.932, 6.773, 16.845], [-26.672, 4.436, 16.176], [-30.92, 6.82, 16.218], [-29.48, 4.424, 16.901], [-33.763, 6.791, 16.58], [-32.381, 4.463, 16.269], [-36.697, 6.734, 16.871], [-35.22, 4.406, 16.821], [-20.085, 3.35, 18.878], [-18.665, 5.687, 18.989], [-22.925, 3.324, 19.368], [-21.434, 5.652, 19.349], [-25.773, 3.271, 18.631], [-24.352, 5.661, 19.28], [-28.547, 3.288, 19.351], [-27.109, 5.608, 19.275], [-31.401, 3.291, 18.814], [-30.012, 5.645, 19.336], [-34.198, 3.307, 19.261], [-32.795, 5.639, 19.093], [-37.11, 3.358, 19.307], [-35.64, 5.661, 19.331], [-20.099, 4.87, 21.765], [-18.683, 2.534, 21.765], [-22.931, 4.87, 21.765], [-21.515, 2.534, 21.765], [-25.763, 4.87, 21.765], [-24.347, 2.534, 21.765], [-28.595, 4.87, 21.765], [-27.179, 2.534, 21.765], [-31.426, 4.87, 21.765], [-30.01, 2.534, 21.765], [-34.258, 4.87, 21.765], [-32.842, 2.534, 21.765], [-37.09, 4.87, 21.765], [-35.674, 2.534, 21.765], [-20.099, 6.428, 24.132], [-18.683, 4.092, 24.132], [-22.931, 6.428, 24.132], [-21.515, 4.092, 24.132], [-25.763, 6.428, 24.132], [-24.347, 4.092, 24.132], [-28.595, 6.428, 24.132], [-27.179, 4.092, 24.132], [-31.426, 6.428, 24.132], [-30.01, 4.092, 24.132], [-34.258, 6.428, 24.132], [-32.842, 4.092, 24.132], [-37.09, 6.428, 24.132], [-35.674, 4.092, 24.132]]}, "run_times": ["search of a film's placings with PET-MAD (128 atoms): 87 s on 16 vCPUs (AMD EPYC).", "r²SCAN+rVV10 relaxation of a slab, 5 runs (56 to 128 atoms): 138 to 1,084 s each on 16 vCPUs (AMD EPYC, Intel Xeon)."]}